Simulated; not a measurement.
{"formula": "Cu6TaVTe8", "space_group": "P-4m2", "property": "band gap under pressure", "method": {"name": "r²SCAN+rVV10, from cells of slightly less and more volume with the shape and atoms relaxed, at 0 K", "program": "dft", "known_error": "In our tests of r²SCAN on nine mostly stiff crystals without moments, the gap's dE/d ln V was on average 1.0 eV from the measured one and its dE/dP 7 meV per GPa, though a soft crystal's error per GPa can be many times that."}, "notes": ["The slopes leave out spin–orbit coupling, which can change them.", "The remaining notes are on the crystal's structure and ground state.", "r²SCAN+rVV10 puts Cu's and Ag's filled d levels too high, so such a compound's gap is typically 0.6 to 1.1 eV too narrow, and can close."], "caution": "Some of these results are doubtful; see the notes after them.", "values": {"gap_slope_with_pressure_meV_per_GPa": -10.1, "gap_slope_with_log_volume_eV": 0.38, "least_direct_gap_slope_with_log_volume_eV": null, "hydrostatic_bulk_modulus_GPa": 37.7}, "structure": {"cell": {"a": 8.306, "c": 5.872}, "sites": [["Cu", "1a", 0, 0, 0], ["Cu", "1b", 0.5, 0.5, 0], ["Cu", "4i", 0.2504, 0.2504, 0.5], ["Ta", "1c", 0.5, 0.5, 0.5], ["V", "1d", 0, 0, 0.5], ["Te", "4j", 0.2516, 0, 0.2486], ["Te", "4k", 0.239, 0.5, 0.2387]], "relaxed_in": "r²SCAN+rVV10", "starting_structure": "a guess, made by putting other elements into another crystal's structure, and relaxing or resizing it with learned potentials"}, "ground_state": {"method": "r²SCAN+rVV10", "program": "dft", "energy_above_hull_meV_per_atom": 0, "band_gap_eV": 0.82, "band_gap_with_spin_orbit_eV": 0.74, "magnetic_order": "none"}, "notes_on_the_results": {"notes": ["With 2% less and more volume (steps of 0.02 in ln V), and the shape and atoms relaxed, the pressure changes by +0.79 and −0.72 GPa, which is a bulk modulus of 37.7 GPa. Each 1% of volume changes a by 0.33% and c by 0.33%.", "The r²SCAN+rVV10 gap changes by −9 meV when squeezed and by +6 meV when stretched, so dE/d ln V is 0.38 eV and dE/dP is −10.1 meV per GPa.", "The least direct gap is given no slope, since the cell folds the bands of a smaller one.", "A slope of under 1 eV in the volume is within the method's error, so even its sign is unsure."]}, "run_times": {"this_property": ["r²SCAN+rVV10 relaxation in a fixed cell, 5 runs (16 atoms, 175 k-points): from 24 s (1 step) to 50 s (4 steps) on 16 vCPUs (AMD EPYC), summing to 2.8 min.", "r²SCAN+rVV10 single point with band energies, 3 runs (16 atoms, 54 k-points, bands at 36 k-points): 13 to 17 s each on 16 vCPUs (AMD EPYC), summing to 44 s.", "Together these used 57 vCPU-minutes."]}}